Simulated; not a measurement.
{"formula": "Li2CdSiO4", "space_group": "Pmn2_1", "property": "lattice thermal conductivity", "of": {"temperature_K": 300}, "method": {"name": "the phonons' Boltzmann equation with three-phonon, four-phonon and isotope scattering, and wave-like tunnelling between branches, on forces from r²SCAN", "program": "The DFT code, phono3py 4.13 and FourPhonon 1.3, with our own scripts for the force constants", "known_error": "In our test of r²SCAN near 300 K on 44 crystals that are bonded in three dimensions, it lay typically 13% above single crystals' measured values and 50% above polycrystals', and one in ten was off by a factor of 2."}, "notes": ["The crystal is taken as perfectly ordered, and any mixing of its elements on one kind of site, as in a solid solution, would usually lower the conductivity, and greatly if their masses differ widely.", "The conductivity is a mean over directions, for the perfect lattice as it is at 0 K, whether or not that survives to this temperature.", "The force constants were fitted to the forces in 86 randomly displaced supercells, with Born charges found by perturbation theory with r²SCAN.", "The strongest bonds set the cubic forces' share, which says little of a loosely held atom.", "The carriers' medians are weighted by the heat that each mode carries, and that of the free path needn't be the product of the other two. These medians follow whichever modes still carry the heat, so more scattering can raise them.", "The carriers' speed along a direction is only its part that way, and the figures that name no direction are of the mean.", "Branches are counted from the lowest at each wavevector.", "The phonons' mesh has 441 wavevectors, and a listed mode's share of the heat is that of all its equivalent wavevectors together. The modes nearest Γ also stand for the longer waves that the mesh misses, so their shares, and those of the lowest frequencies, depend on the mesh.", "Tunnelling between branches is in the conductivity, and is left out of the shares of the heat and of the medians.", "An element's sites are numbered in the order in which the structure lists them.", "Wavevectors q are in the reciprocal axes of the conventional cell.", "The remaining notes are on the crystal's structure and ground state.", "The gap in r²SCAN is typically 20 to 30% too narrow, by our tests."], "values": {"conductivity_W_per_m_K": 6.7, "conductivity_by_axis_W_per_m_K": {"a": 9.1, "b": 4.2, "c": 6.9}, "isotopically_pure_conductivity_W_per_m_K": 6.9, "conductivity_in_100_nm_grains_W_per_m_K": 4.0, "conductivity_by_axis_within_one_100_nm_grain_W_per_m_K": {"a": 5.5, "b": 2.5, "c": 3.9}, "frequency_below_which_heat_is_carried_in_100_nm_grains_cm-1": {"50%": 68, "90%": 225}, "percent_of_heat_by_the_lowest_three_branches_in_100_nm_grains": 61, "lattice_thermal_diffusivity_mm2_per_s": 2.5, "isochoric_heat_capacity_MJ_per_m3_K": 2.64, "heat_carriers": {"median_free_path_nm": 72, "median_speed_km_per_s": 2.6, "median_lifetime_ps": 22, "percent_of_heat_capacity_that_carries_half_the_heat": 0.54}, "heat_carriers_along_the_best_direction": {"median_speed_km_per_s": 2.6, "median_lifetime_ps": 19, "percent_of_heat_capacity_that_carries_half_the_heat": 0.37}, "heat_carriers_along_the_worst_direction": {"median_speed_km_per_s": 1.8, "median_lifetime_ps": 22, "percent_of_heat_capacity_that_carries_half_the_heat": 0.26}, "frequency_below_which_heat_is_carried_cm-1": {"50%": 53, "90%": 183}, "percent_of_heat_by_frequency_cm-1": {"0 to 25": 6, "25 to 50": 39, "50 to 75": 29, "75 to 100": 6, "100 to 125": 7, "125 to 150": 1, "150 to 175": 1, "175 to 200": 3, "200 to 225": 2, "225 to 250": 2, "over 250": 4}, "percent_of_heat_by_branch": {"1": 28, "2": 26, "3": 22, "4": 2, "5": 6, "6": 3, "7 to 48": 12}, "modes_that_carry_the_most_heat": [{"branch": 3, "at": "q = (1/7, 0, 0)", "equivalent_wavevectors": 2, "frequency_cm-1": 50, "speed_km_per_s": 6.4, "lifetime_ps": 45, "percent_of_heat": 5.0}, {"branch": 3, "at": "q = (1/7, 0, 1/9)", "equivalent_wavevectors": 4, "frequency_cm-1": 64, "speed_km_per_s": 5.7, "lifetime_ps": 24, "percent_of_heat": 4.0}, {"branch": 2, "at": "q = (1/7, 0, 1/9)", "equivalent_wavevectors": 4, "frequency_cm-1": 36, "speed_km_per_s": 3.6, "lifetime_ps": 47, "percent_of_heat": 3.0}, {"branch": 1, "at": "q = (0, 0, 1/9)", "equivalent_wavevectors": 2, "frequency_cm-1": 19, "speed_km_per_s": 2.5, "lifetime_ps": 170, "percent_of_heat": 2.9}, {"branch": 3, "at": "q = (0, 0, 1/9)", "equivalent_wavevectors": 2, "frequency_cm-1": 46, "speed_km_per_s": 5.8, "lifetime_ps": 31, "percent_of_heat": 2.9}, {"branch": 1, "at": "q = (0, 1/7, 0)", "equivalent_wavevectors": 2, "frequency_cm-1": 25, "speed_km_per_s": 2.6, "lifetime_ps": 110, "percent_of_heat": 2.8}, {"branch": 2, "at": "q = (1/7, 1/7, 1/9)", "equivalent_wavevectors": 8, "frequency_cm-1": 42, "speed_km_per_s": 3.1, "lifetime_ps": 28, "percent_of_heat": 2.7}, {"branch": 3, "at": "q = (1/7, 1/7, 0)", "equivalent_wavevectors": 4, "frequency_cm-1": 67, "speed_km_per_s": 5.1, "lifetime_ps": 18, "percent_of_heat": 2.6}], "heat_capacity_weighted_anharmonic_linewidth_percent_of_frequency": 1.8, "cubic_forces_at_classical_thermal_displacements_percent_of_harmonic": 17, "four_phonon_percent_of_heat_carrying_phonons_scattering": 6, "tunnelling_percent_of_conductivity": 4}, "structure": {"cell": {"a": 6.505, "b": 5.323, "c": 5.043}, "sites": [["Li", "4b", 0.2495, 0.1703, 0], ["Cd", "2a", 0, 0.3226, 0.4962], ["Si", "2a", 0, 0.6871, 0.0071], ["O", "2a", 0, 0.3854, 0.9329], ["O", "2a", 0, 0.7112, 0.3305], ["O", "4b", 0.2024, 0.8272, 0.8831]], "relaxed_in": "r²SCAN", "starting_structure": "a calculated one from the Materials Cloud three-dimensional crystals database, as copied in the data set Massive Atomic Diversity"}, "ground_state": {"method": "r²SCAN", "program": "dft", "energy_above_hull_meV_per_atom": 0, "magnetic_order": "none"}, "notes_on_the_results": {"notes": ["The conductivity would be 7% higher without four-phonon scattering, and unchanged in the relaxation-time approximation.", "Our own correction for the longest sound waves, which phono3py's mesh samples poorly, gives 17% of the conductivity.", "The grains' walls are taken to scatter every phonon. The conductivity in grains includes 0.28 W/(m K) of tunnelling, which was calculated again with the walls' scattering added to the modes' widths. The values by axis within one grain include tunnelling.", "Tunnelling isn't calculated again for the mean values without four-phonon scattering and with one isotope of each element, but is held at 0.28 W/(m K).", "By the fitted force constants, the lowest optical mode at Γ is 79 cm⁻¹, moving the atoms mostly along a, with 81% of its kinetic energy on Cd and 15% on O (15% on O3); and the lowest mode of the waves that double the cell, at q = (0, 1/2, 0), is 62 cm⁻¹, moving the atoms mostly along c, with 73% of its kinetic energy on Cd and 17% on O. A mode can be low because its atoms are heavy, so these shares needn't show which atom is held most loosely.", "A separate calculation of its harmonic spectrum, by frozen waves, found no imaginary mode at its own wavevectors."]}, "run_times": {"this_property": ["Drawing of randomly displaced supercells: 2 s on 4 vCPUs (Intel Xeon).", "r²SCAN single point, 24 runs: from 16 s (48 atoms, 6 k-points) to 22 s (48 atoms, 2×2×2 k-mesh) on 4 vCPUs (AMD EPYC), summing to 7.8 min.", "r²SCAN single point, 66 runs: from 7 s (80 atoms, 4 k-points) to 19 s (80 atoms, 6 k-points) on 16 vCPUs, summing to 12 min.", "r²SCAN DFPT permittivity and Born charges with their ground state (16 atoms, 72 k-points, further k-points of its own for the field's response): 14 s on 16 vCPUs (AMD EPYC).", "phono3py and FourPhonon, phonon Boltzmann transport with three-phonon scattering and randomly sampled four-phonon processes, after a fit of force constants to given forces (16 atoms, 441 three-phonon q-points): 2.9 min on 16 vCPUs (AMD EPYC).", "Together these used 4.7 vCPU-hours."]}}